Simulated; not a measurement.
{"formula": "CsBr", "space_group": "Pm-3m", "property": "the volume at which its energy is least, and the bulk modulus", "method": {"name": "AFQMC on the volume, starting from the crystal as relaxed in r²SCAN+rVV10", "program": "Our DFT code; VASP 6.6.1", "by_quantity": ["bulk modulus: AFQMC, under hydrostatic pressure; in a supercell of 4 atoms, carried to the infinite crystal by the RPA", "volume: AFQMC; in a supercell of 4 atoms, carried to the infinite crystal by the RPA"], "in_general": "Auxiliary-field quantum Monte Carlo (AFQMC), without a constraint, in a supercell of up to 168 electrons, carried to the infinite crystal by Hartree–Fock and the random-phase approximation (RPA). It takes three volumes, without vibrations. For twelve simple crystals its volumes lay 0.9% above the measurements in Goldzak et al. (2022) on average, and r²SCAN's 1.2%. Its bulk moduli missed by 2% (at most 8%), and r²SCAN's by 3%. Our DFT code does the random walk, with harder atomic datasets than a ground state's, at their own cutoff. VASP gives Hartree–Fock and the RPA. Our own scripts choose the supercells, extrapolate in the basis and the k-mesh, and add the parts.", "caveats": ["Our DFT code calculated the energy by auxiliary-field quantum Monte Carlo (AFQMC) at 34.99, 38.67 and 42.74 Å³ per atom, in a supercell of 4 atoms at one k-point, with a basis made from PBEsol's orbitals. VASP carried it to the infinite crystal by the random-phase approximation (RPA) on Hartree–Fock orbitals.", "The errors are judged from the walk's noise, and from our tests on other crystals against measurements and in larger supercells."]}, "notes": ["Our DFT code calculated the energy by auxiliary-field quantum Monte Carlo (AFQMC) at 34.99, 38.67 and 42.74 Å³ per atom, in a supercell of 4 atoms at one k-point, with a basis made from PBEsol's orbitals. VASP carried it to the infinite crystal by the random-phase approximation (RPA) on Hartree–Fock orbitals.", "The errors are judged from the walk's noise, and from our tests on other crystals against measurements and in larger supercells. The curve's shape is r²SCAN+rVV10's: the volume takes only its slope from AFQMC, and the bulk modulus its curvature too."], "values": {"volume_by_AFQMC_in_Å³_per_atom": 38.09, "correction_by_AFQMC_to_the_volume_in_%": -1.5, "bulk_modulus_by_AFQMC_in_GPa": 20}, "structure": {"cell": {"a": 4.261}, "sites": [["Cs", "1a", 0, 0, 0], ["Br", "1b", 0.5, 0.5, 0.5]], "relaxed_in": "r²SCAN+rVV10", "starting_structure": "a measured one from the Crystallography Open Database"}, "notes_on_the_results": {"notes": ["Volume by AFQMC: 38.09 ± 0.60 Å³ per atom, with the atoms at rest, which is 1.5% smaller than r²SCAN+rVV10's 38.67. That makes a = 4.240 ± 0.023 Å. The difference is no more than the error, so it doesn't settle which volume is the larger.", "Bulk modulus by AFQMC: 20 ± 3 GPa, at that volume. On the same path r²SCAN+rVV10 gives 18 GPa, at its own volume.", "From the smallest volume to the largest, AFQMC's energy changes by 9 meV per atom, and r²SCAN+rVV10's by −5. Of AFQMC's, Hartree–Fock gives −181, the RPA's correlation 154 and the walk 35.", "Found in the same way, and set against r²SCAN+rVV10's, the volume with Hartree–Fock alone is far over 5% larger, and with the RPA on Hartree–Fock orbitals it is about 3% larger."], "on_the_method": {"uncertainty_of_the_calculation": {"bulk modulus": "3.0 GPa", "volume": "0.6 Å³ per atom"}}}, "run_times": {"this_calculation": ["Our DFT code, PBEsol ground state (2 atoms, 3×3×3 k-mesh): 1 s on 4 vCPUs (Intel Xeon).", "Our DFT code, r²SCAN+rVV10 relaxation in a fixed cell, 3 runs (2 atoms, 500 k-points, 1 step): 3 s each on 4 vCPUs (Intel Xeon), summing to 9 s.", "Our DFT code, free-projection AFQMC energy with its PBEsol orbitals, 3 runs (4 atoms, 1 k-point, 32 correlated electrons, 104 orbitals): from 94 s (statistical error of 0.8 meV per atom) to 2.5 min (statistical error of 1.0 meV per atom) on 16 vCPUs (Intel Xeon), summing to 5.7 min."]}}